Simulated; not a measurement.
{"formula": "TiNb5C5", "space_group": "C2/m", "property": "surface energy and work function", "of": {"face": "(0 0 1)", "termination": "half a plane of Nb, with NbC at 1.01 Å beneath it as cut"}, "method": {"name": "r²SCAN on a slab", "program": "dft", "known_error": "In our r²SCAN tests, work functions were 0.2 eV too low on average and up to 0.7 (37 faces of 16 crystals), and five elements' mean surface energies within 21% of measurement; compounds' are untested."}, "notes": ["The surface stress is rough: in our test on one face of a metal, it went from 0.8 to 1.9 N/m with the mesh and the thickness.", "The cut leaves half of one plane on each side, and a face that ends in a whole plane can have very different values.", "The cut breaks 40.7 Nb–Nb (3.06 to 3.20 Å), 18.1 Nb–C (2.20 to 2.22 Å) and 4.5 Ti–Nb (3.13 Å) bonds per nm², for the two new faces together.", "The slab is bare and stoichiometric. A learned potential (PET-OMat) chose its cut and starting positions, from which r²SCAN relaxed it. A reconstruction may have been missed, and no other thickness was tried."], "structure": {"cell": {"a": 9.891, "b": 4.473, "c": 6.256, "beta": 108.84}, "sites": [["Ti", "2a", 0, 0, 0], ["Nb", "2c", 0, 0, 0.5], ["Nb", "4i", 0.3269, 0, 0.6708], ["Nb", "4i", 0.3297, 0, 0.1607], ["C", "2b", 0, 0.5, 0], ["C", "4i", 0.164, 0, 0.331], ["C", "4i", 0.1671, 0, 0.8362]], "relaxed_in": "r²SCAN", "starting_structure": "a calculated one from the Alexandria database", "slab": {"atoms": 44, "thickness_A": 11.8, "surface_cell": {"a": 5.43, "b": 8.34, "gamma": 102.1}}}, "values": {"surface_energy_J_per_m2": 2.69, "work_function_eV": 3.05, "tensile_surface_stress_averaged_over_directions_N_per_m": 1.8, "outer_atoms_move_out_from_slab_middle_A": {"Nb": -0.22}}, "ground_state": {"method": "r²SCAN", "program": "dft", "energy_above_hull_meV_per_atom": 31, "magnetic_order": "none"}, "notes_on_the_results": {"notes": ["Another cut of this face gives 2.68 J/m², as the mean of its two sides."]}, "run_times": {"this_property": ["The learned potential PET-OMat, first guess at the structure, which DFT may not use (11 atoms): 10 s on 4 vCPUs (Intel Xeon).", "The learned potential PET-OMat, screening and relaxations of candidate slabs, 3 runs (at most 112 atoms): from 22 s (1 face) to 4.0 min (15 faces) on 16 vCPUs, summing to 5.0 min.", "r²SCAN relaxation in a fixed cell (55 atoms, 24 k-points, cell with vacuum, 6 steps): 5 s on one H100 GPU.", "r²SCAN relaxation in a fixed cell, 3 runs (cell with vacuum): from 33 s (22 atoms, 81 k-points, 5 steps) to 51 s (44 atoms, 35 k-points, 6 steps) on 16 vCPUs (AMD EPYC), summing to 2.2 min.", "r²SCAN single point, 3 runs: from 1.8 min (11 atoms, 1,560 k-points) to 1.9 min (55 atoms, 54 k-points, cell with vacuum) on 4 vCPUs (Intel Xeon 6975P-C), summing to 5.5 min.", "r²SCAN single point, 5 runs: from 21 s (11 atoms, 1,859 k-points) to 63 s (33 atoms, 104 k-points, cell with vacuum) on 16 vCPUs (AMD EPYC), summing to 3.5 min.", "Together these used 3.2 vCPU-hours and 5 s of an H100.", "These runs were for 4 cuts of its faces together."]}}